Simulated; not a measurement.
{"formula": "CuAs", "space_group": "P6_3/mmc", "property": "optical response and colour of a metal", "method": {"name": "r²SCAN", "program": "dft", "known_error": "In our tests on 21 metals, its reflectance near 633 nm missed the measured one by 4 percentage points in the median, but by 19 to 28 in copper, TiN and AuAl₂, and in an earlier test by 38 in VN."}, "notes": ["The spectrum is that of independent particles, without local fields or spin–orbit coupling. The free electrons' damping isn't calculated, but taken as 0.1 eV. The transitions between bands are smeared by 0.1 eV, and their lifetimes, which would smooth peaks and dips, are left out.", "A reflectance is a flat surface's at normal incidence, and the colour is that of its mirror reflection in daylight. They and ε are means over polarisations. The film is free-standing and has that mean ε, and the sunlight is AM1.5G. The sphere is far smaller than the wavelength, and a value for a range is a mean over photon energy.", "r²SCAN puts the filled d bands of Cu too high, so any transitions from them begin too low, in a true metal by some tenths of an eV.", "The lowest plasmon is taken as the first energy at which ε₁ rises through zero with an ε₂ under 2, or under 5 if that zero is sharp. The strongest peak of energy loss can lie far higher. Over 8 eV ε₁ often grazes zero, so the plasmon can be many eV wide, and another zero could have counted. Its energy hasn't been tested against measurement."], "values": {"unscreened_plasma_energy_of_free_electrons_eV": 7.64, "least_unscreened_plasma_energy_over_polarisations_eV": 7.41, "polarisation_of_plasmon_and_onset": "none, as they are those of the mean ε", "lowest_plasmon_eV": 17.69, "interband_onset_eV": null, "reflectance_percent": {"450 nm": 78, "550 nm": 79, "633 nm": 81, "650 nm": 81}, "permittivity_at_633_nm": {"ε1": -23, "ε2": 16}, "interband_ε2": {"0.5 eV": 97, "0.75 eV": 51, "1 eV": 46, "1.25 eV": 35, "1.5 eV": 29, "2 eV": 15, "3 eV": 5.3, "5 eV": 8.3}, "plasmonic_quality_−ε1/ε2_at_633_nm": 1.4, "colour_CIELAB": {"L*": 91, "a*": 0, "b*": 1, "C*": 1}, "sunlight_absorbed_by_an_opaque_piece_percent": 18, "daylight_through_a_10_nm_film_percent": 22, "width_of_hyperbolic_range_eV": 0.0, "absorption_of_a_small_sphere_in_water_um2_per_um3": {"400 to 700 nm": 13, "700 to 1350 nm": 1.9}, "mean_interband_ε2_from_800_to_2500_nm": 46}, "structure": {"cell": {"a": 3.831, "c": 4.968}, "sites": [["Cu", "2a", 0, 0, 0], ["As", "2c", "1/3", "2/3", 0.25]], "relaxed_in": "r²SCAN", "starting_structure": "a calculated one from the Materials Project"}, "ground_state": {"method": "r²SCAN", "program": "dft", "energy_above_hull_meV_per_atom": 62, "magnetic_order": "none"}, "notes_on_the_results": {"notes": ["The free electrons' plasma energy is 7.64 eV (7.4 across c and 8.1 along c). With the transitions between bands, the lowest plasmon lies at 17.69 eV, where the mean ε₁ rises through zero and ε₂, with the free electrons' part, is 0.57.", "Up to 8 eV, the mean ε₂ of the transitions between bands has a local peak of 8.4 at 5.1 eV. It is already over 1 at 0.3 eV, the lowest energy that is looked at, so no onset is given. A clear window, in which it stays under 1 just above the plasmon, is looked for only where the plasmon lies under 5 eV.", "Between 0.5 and 5 eV, a small sphere of it in water absorbs with its most prominent peak at 3.44 eV, where its cross-section for each volume is 84 μm² per μm³ and ε is −2.8 + 3.6i for the polarisation that absorbs most. The sphere's plasmon needs ε₁ near −3.5 and a small ε₂.", "From 4.32 eV to 4.96 eV, ε₁ is negative for one polarisation and positive for another, and that is the widest of several such stretches. But to count as hyperbolic it has to be larger in size than ε₂ in both, and no such range is 0.05 eV wide. Within that stretch it comes nearest at 4.68 eV, where ε is 1.1 + 7.4i across c and −2.9 + 6.1i along c."]}, "run_times": {"this_property": ["r²SCAN single point with independent-particle optics (4 atoms, 1,089 k-points, 56 bands, k·p interpolation between the k-points): 42 s on 4 vCPUs (AMD EPYC)."]}}